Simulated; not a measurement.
{"formula": "CsI", "space_group": "Pm-3m", "property": "relaxed structure and ground state", "method": {"name": "AM05", "program": "VASP 6.6.1", "in_general": "The crystal is relaxed with density functional theory in VASP, a plane-wave PAW code, using AM05, a GGA functional, with spin. DFT starts from a learned potential's guess (PET-MAD or PET-OMat) where that lies near the starting structure, and from the starting structure too where the guess goes far. A few collinear magnetic orders are tried wherever a moment survives, and the relaxation keeps the starting symmetry unless such an order lowers it. All this is at 0 K, for perfectly ordered crystals, without zero-point energy, spin–orbit coupling, a Hubbard U or long-range dispersion forces. VASP gives the energies, forces and stresses, and our own optimiser moves the atoms and the cell, with the stress corrected for the finite cutoff.", "caveats": ["Spin–orbit coupling, which is left out, may narrow this gap. In our tests on 207 iodides, pooled over methods from PBE and r²SCAN to hybrids and G₀W₀, it took 0.2 eV off the gap in the median, and up to 0.5."]}, "values": {"volume_Å3_per_atom": 49.23, "density_g_per_cm3": 4.38, "formation_energy_eV_per_atom": -1.502, "band_gap_eV": 3.78, "least_direct_gap_eV": 3.87, "magnetic_order": "none"}, "structure": {"cell": {"a": 4.618}, "sites": [["Cs", "1a", 0, 0, 0], ["I", "1b", 0.5, 0.5, 0.5]], "relaxed_in": "AM05", "starting_structure": "a measured one from the Crystallography Open Database", "before_relaxation": {"space_group": "Pm-3m", "cell": {"a": 4.567}, "sites": [["Cs", "1a", 0, 0, 0], ["I", "1b", 0.5, 0.5, 0.5]]}}, "measured": ["Measured at an unlisted temperature: a = 4.567 Å (Wyckoff, Crystal Structures, volume 1, 1963; COD 9008790). The relaxed volume is 3.4% larger."], "notes_on_the_results": {"notes": ["Relaxed CsI: space group Pm-3m, 2 atoms in the primitive cell, 49.23 Å³ per atom, 4.38 g/cm³", "Neighbours: Cs has 8 I at 4.00 Å [CsI₈ cube]. I has 8 Cs at 4.00 Å.", "Formation energy: −1.502 eV per atom, from bcc Cs (space group Im-3m) and solid I₂ (space group Cmce).", "Magnetism: no moments survive from a start with parallel spins.", "Band gap (AM05): 3.78 eV, indirect, from M to Γ. The least direct gap is 3.87 eV, at Γ. Spin–orbit coupling, which is left out, may narrow this gap. In our tests on 207 iodides, pooled over methods from PBE and r²SCAN to hybrids and G₀W₀, it took 0.2 eV off the gap in the median, and up to 0.5."]}, "run_times": {"this_calculation": ["VASP, AM05 single point (2 atoms, 54 k-points, spin-polarised, light settings): 17 s on 16 vCPUs (AMD EPYC).", "The learned potential PET-OMat, finite-difference Hessian to precondition DFT's relaxation, 2 runs (2 atoms): 6 to 7 s each on 4 vCPUs (Intel Xeon).", "VASP, AM05 relaxation, 2 runs (2 atoms, 3 steps): 27 s (54 k-points) and 32 s (256 k-points) on 16 vCPUs (AMD EPYC).", "VASP, AM05 single point with band energies (2 atoms, 5×5×5 k-mesh, bands at 71 k-points): 18 s on 16 vCPUs (AMD EPYC).", "Together these used 26 vCPU-minutes."]}}